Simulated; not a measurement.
{"formula": "MnNb2O6", "space_group": "Pbcn", "property": "relaxed structure and ground state", "method": {"name": "revPBE", "program": "dft", "in_general": "The crystal is relaxed with density functional theory in a plane-wave PAW code, using revPBE, a GGA functional, with spin. DFT starts from a learned potential's guess (PET-MAD or PET-OMat) where that lies near the starting structure, and from the starting structure too where the guess goes far. A few collinear magnetic orders are tried wherever a moment survives, and the relaxation keeps the starting symmetry unless such an order lowers it. All this is at 0 K, for perfectly ordered crystals, without zero-point energy, spin–orbit coupling, a Hubbard U or long-range dispersion forces."}, "values": {"volume_Å3_per_atom": 12.24, "density_g_per_cm3": 5.08, "formation_energy_eV_per_atom": -2.29, "band_gap_eV": 1.8, "least_direct_gap_eV": 1.82, "magnetic_order": "antiferromagnetic", "net_spin_moment_μB_per_formula_unit": 0.0, "largest_atomic_spin_moment_μB": 4.07}, "structure": {"cell": {"a": 14.571, "b": 5.9, "c": 5.126}, "sites": [["Mn", "4c", 0, 0.176, 0.25], ["Nb", "8d", 0.1621, 0.3197, 0.7604], ["O", "8d", 0.0809, 0.1222, 0.9079], ["O", "8d", 0.0989, 0.3983, 0.4408], ["O", "8d", 0.2451, 0.3693, 0.0892]], "relaxed_in": "revPBE", "starting_structure": "a measured one from the Crystallography Open Database", "before_relaxation": {"space_group": "Pbcn", "cell": {"a": 14.424, "b": 5.761, "c": 5.084}, "sites": [["Mn", "4c", 0, 0.1903, 0.25], ["Nb", "8d", 0.1616, 0.3206, 0.7478], ["O", "8d", 0.0846, 0.1178, 0.9014], ["O", "8d", 0.0973, 0.3976, 0.4363], ["O", "8d", 0.2445, 0.3752, 0.0819]]}}, "measured": ["Measured at an unlisted temperature: a = 14.424 Å, b = 5.761 Å and c = 5.084 Å (Weitzel, Zeitschrift für Kristallographie 144, 238, 1976; COD 8103682). The relaxed volume is 4.3% larger. In the measured cell, the relaxed fractional coordinates put every atom within 0.09 Å of its measured place."], "notes_on_the_results": {"notes": ["Relaxed MnNb₂O₆: space group Pbcn, 36 atoms in the primitive cell, 12.24 Å³ per atom, 5.08 g/cm³", "Neighbours: Mn has 6 O (2 at 2.14, 2 at 2.18 and 2 at 2.27 Å) [MnO₆ octahedron, angles 78 to 106°]. Nb has 6 O at 1.82 to 2.37 Å [NbO₆ octahedron, uneven bonds, angles 75 to 106°]. O1 has 1 Nb at 1.82 Å and 2 Mn at 2.14 and 2.27 Å. O2 has 2 Nb at 1.93 and 2.11 Å and 1 Mn at 2.18 Å. O3 has 3 Nb (1 at 1.96, 1 at 2.10 and 1 at 2.37 Å, the nearest two 133° apart). The shortest Mn–Mn distance is 3.30 Å, Nb–Nb 3.33 Å and Mn–Nb 3.55 Å.", "Formation energy: −2.290 eV per atom, from α-Mn (space group I-43m, taken as ferrimagnetic, unlike the real metal), bcc Nb (space group Im-3m) and O₂ molecules.", "Magnetism: antiferromagnetic, with no net moment. Spins are opposed in all of the Mn–Mn pairs at 3.30 Å and in all at 4.60 Å. The spins form alternating (101) layers, 2.4 Å apart. The moments within atomic spheres, whose radii are about 0.4 of each atom's shortest bond and so grow with it, are Mn ±4.07 μB.", "This is the lowest state found from 11 collinear starts. On the structure relaxed from parallel spins, rougher runs with fewer k-points give the states these energies in meV per Mn, by the share of Mn–Mn pairs that are opposed: this order (all at 3.30 Å, all at 4.60 Å, none at 5.90 Å and none at 7.77 Å), −9.2; all at 3.30 Å, all at 4.60 Å, none at 5.90 Å and half at 7.77 Å, −9.0; all at 3.30 Å, all at 4.60 Å, none at 5.90 Å and all at 7.77 Å, −8.7; all at 3.30 Å, none at 4.60 Å, all at 5.90 Å and half at 7.77 Å, −7.9; parallel, 0. With the full k-points, and relaxed only where that promised a gain, this state lies 9.2 meV per Mn below parallel spins. This order promised next to none, so its structure is the one to which the parallel start relaxed. The list leaves out further states, from −7.5 up.", "Band gap (revPBE): 1.80 eV, indirect, from the zone-boundary point k = (0.5, 0, 0.5) to a point near k = (0.33, 0, 0). The least direct gap is 1.82 eV, at a point near k = (0, 0, 0.41). Here k is in the reciprocal axes of the conventional cell."]}, "run_times": {"this_calculation": ["The learned potential PET-OMat, first guess at the structure, which DFT may not use (36 atoms): 9 s on 4 vCPUs (AMD EPYC).", "revPBE single point, 8 runs (36 atoms, spin-polarised): from 23 s to 38 s (both of those: 18 k-points, light settings) on 4 vCPUs, summing to 4.0 min.", "revPBE single point, 8 runs (spin-polarised): from 13 s to 2.2 min (both of those: 72 atoms, 12 k-points, light settings) on 16 vCPUs, summing to 5.3 min.", "revPBE relaxation (36 atoms, 24 k-points, spin-polarised, 7 steps): 48 s on 16 vCPUs (Intel Xeon).", "revPBE single point with band energies, 3 runs (36 atoms, 100 k-points, spin-polarised): from 40 s (bands at 14 k-points) to 77 s (bands at 16 k-points) on 16 vCPUs, summing to 3.1 min.", "Together these used 2.7 vCPU-hours."]}}